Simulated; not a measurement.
{"formula": "Sn2Te3", "space_group": "R-3m", "property": "one free layer's structure and bands, and the energy to peel it off the crystal", "method": {"name": "r²SCAN+rVV10", "program": "dft", "known_error": "In our tests its exfoliation energies lay within the wide scatter of measurements for three crystals and 35% under the one measurement for a fourth, and of gapless layers only graphene has been compared, whose work function it put 0.3 eV too low."}, "notes": ["The layer's values leave out spin–orbit coupling.", "The shortest contact between the crystal's layers is Te–Te.", "The layer was relaxed with about 14 Å of vacuum between its images, keeping its symmetry, and wasn't tested for distortions or unstable vibrations. Its cell is converged to about 0.3% by its stress, with any steps made between relaxations in fixed cells.", "The space group and the ground state are the bulk crystal's, as are the sizes of the errors in the later notes, though their warnings about the method hold for the layer too."], "caution": "Some of these results are doubtful; see the notes after them.", "structure": {"free_layer": {"layer_group_in_its_standard_setting": "p-3m1", "cell": {"a": 4.192, "b": 4.192, "gamma": 120.0}, "columns": ["element", "x", "y", "height_Å"], "atoms": [["Sn", 0.6667, 0.3333, -1.985], ["Sn", 0.3333, 0.6667, 1.985], ["Te", 0.3333, 0.6667, -3.66], ["Te", 0.0, 0.0, 0.0], ["Te", 0.6667, 0.3333, 3.66]], "relaxed_in": "r²SCAN+rVV10"}, "bulk_crystal": {"cell": {"a": 4.245, "c": 30.452}, "sites": [["Sn", "6c", 0, 0, 0.3973], ["Te", "3a", 0, 0, 0], ["Te", "6c", 0, 0, 0.2149]], "relaxed_in": "r²SCAN+rVV10", "starting_structure": "a calculated one from the Alexandria database"}}, "values": {"exfoliation_energy_meV_per_Å2": 21.3, "exfoliation_energy_meV_per_atom": 66, "exfoliation_energy_from_a_better_stacking_meV_per_Å2": 22.7, "layer_band_gap_eV": 0.0, "layer_states_at_fermi_level_per_eV_per_atom": 0.51, "layer_work_function_eV": 4.92, "layer_magnetic_order": "none", "layer_thickness_between_outermost_nuclei_Å": 7.32, "layer_strain_when_freed_percent": -1.2, "layer_spacing_in_the_crystal_Å": 10.15, "shortest_contact_between_layers_Å": 3.83}, "ground_state": {"method": "r²SCAN+rVV10", "program": "dft", "energy_above_hull_meV_per_atom": 0, "magnetic_order": "none"}, "notes_on_the_results": {"notes": ["By an estimate from runs of rigid layers, the crystal would gain 1.5 meV/Å² by sliding its layers to another stacking."]}, "run_times": {"this_property": ["r²SCAN+rVV10 single point, 5 runs (5 atoms): from 9 s (169 k-points, cell with vacuum) to 26 s (1,183 k-points) on 4 vCPUs, summing to 83 s.", "r²SCAN+rVV10 single point (5 atoms, 1,183 k-points): 21 s on 16 vCPUs (AMD EPYC).", "r²SCAN+rVV10 relaxation in a fixed cell, 4 runs (5 atoms, 169 k-points, cell with vacuum, 5 steps): 6 to 9 s each on 16 vCPUs (AMD EPYC), summing to 29 s.", "r²SCAN+rVV10 single point with band energies (5 atoms, 169 k-points, bands at 102 k-points, cell with vacuum): 7 s on 16 vCPUs (AMD EPYC).", "Together these used 21 vCPU-minutes."]}}